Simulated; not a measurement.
{"step": "Zn(C2H5)2* → Zn(C2H5)* + C2H5*", "covered_by": "O*, 12 in the cell, or 10.7 a nm²", "face": "Mo(110)", "about": "Part of a network of reactions for the thermal atomic layer deposition of Mo on itself. The slab was cut from the crystal at rev-vdW-DF2's lattice (a = 3.149 Å), and is 6.7 Å thick, with its lowest 50% of atoms held. In rev-vdW-DF2's tests of this slab with Cl, CO and an adatom, a finer k-mesh than the energies' moved an energy of adsorption by up to 0.03 eV (1.5%), a wider cell (where the site was the same) by 0.02 eV (0.8%), and more held layers by 0.02 eV (0.9%), where the percentages are of those energies' mean size. ", "method": "Plane-wave PAW DFT in our DFT code. rev-vdW-DF2 made the structures and vibrations, from starts that learned potentials proposed, and r²SCAN+rVV10, optB88-vdW and RPBE are single points on those structures. optB88-vdW is close kin to rev-vdW-DF2, so their agreement shows little. RPBE has no dispersion, so it binds large fragments too weakly, to the slab and to each other. A star marks what is adsorbed. Energies are electronic, with no zero-point energy unless they say so. PET-MAD ran with D3 dispersion. The slab is Mo64, with its lowest 32 atoms held, in a cell of 1.12 nm² by 25 Å, with a dipole correction. Its k-mesh is 2×2 shifted for structures and 3×3 for energies, which are extrapolated from a Gaussian smearing of 0.2 eV. Each energy had a search for lower electronic states. rev-vdW-DF2's also tested for a magnet, and the other methods have spin only where it found one. In a bond or a structure the slab's atoms are marked (s) and the layer's (l), and z is from the slab's highest atom under the layer alone. Atoms count as bonded within 1.22 times the sum of their covalent radii plus 0.1 Å, and hollows of different stacking aren't told apart. Wavenumbers are with the slab held still, so by the reduced mass the stretch of a bond to one of its atoms is too low, by up to about half where that atom is much the lighter. The layer is held still too, so the stretch of a heavy atom's bond to one of its light atoms can be several times too low. The layer's copies are spectators, and whatever the equation names is added to them. Every structure has that same count, which stay whole on the slab but are arranged anew, and its energy is taken against the layer alone, as its own search arranged it, which needn't be the lowest way. What is added can squeeze the spectators into the rest of a small cell, which can cost more than on a wide face at this coverage. Only a metal atom that is added, bare or in a complex, may bond to spectators, and not if one of its ligands is their like. Any other bond to one counts as another species, and so as another step. Whether such a layer would form, or last at a process's temperature, isn't tested here. Each reactant and product is at its lowest found, in a cell of its own with the whole layer. But Zn(C2H5)2* was sought by landing the free molecule, so a lower form may lie behind a barrier. A path may pass through such a form, and the values still count from the given one.", "the_layer_alone_in_rev-vdW-DF2": {"copies_by_their_bonds": {"O to 3 Mo": 11, "O to 4 Mo": 1}}, "search": "The learned potential PET-MAD began 18 scans and 40 guesses with the bonds half made, tried tops in 64 further arrangements of the spectators, and refined the lowest. DFT tried 4 of its lowest paths, and a lower one may exist. Moves between sites, of the spectators too, are taken to be faster than the step.", "known_errors": ["Against 15 barriers of small molecules on Ru, Rh, Ir and NiAl, derived from measurements (three are those of functionals that match molecular beams, one of them RPBE), the mean absolute error was 0.41 eV (46% of the mean size) in rev-vdW-DF2, 0.50 (55%) in r²SCAN+rVV10, 0.35 (39%) in optB88-vdW and 0.16 (18%) in RPBE. On average rev-vdW-DF2 put the 7 from the gas 0.56 eV (77%) too low, the 5 splittings on the surface 0.29 eV (31%) too low and the 3 recombinations 0.28 eV (22%) too high. In rev-vdW-DF2, 29 differences between them of over 0.2 eV (0.87 on average) were 58% off, and 86% had the right sign. So rev-vdW-DF2 missed our pass mark (0.2 eV and 25%, with differences under 50% off and 85% right in sign). RPBE met it. Trends between faces are barely tested. No measured case had a halogen, a precursor or a large ligand, or was on Mo or a silicide.", "In all 26 whole reactions that were checked against tabulated enthalpies (of metal halides, carbonyls and RuO₄), all four methods put the way from the gaseous precursor to the film too far uphill, by a mean 1.6 to 1.9 eV a molecule (47% to 57% of the mean size). Their spread doesn't show this error, and how it's shared among the steps is unknown.", "That check is of clean faces. Among spectators only two values were checked, water's binding among O on Ru and CO's barrier to burning among O on Rh (with 0.44 of a layer, against the measured 0.5), and the mean absolute error was 0.18 eV (20% of the mean size) in rev-vdW-DF2, 0.33 (37%) in r²SCAN+rVV10, 0.18 (21%) in optB88-vdW and 0.27 (30%) in RPBE. These are too few for a pass.", "A lower arrangement may exist. A fragment that is no step's reactant has seldom had such a start.", "Of 161 random states and tops on covered faces, a search twice as long from another seed found one lower by over 0.1 eV for 29 (18%), by 1.12 eV at most, and only a higher one for 25. It found one for 1 of the 2 that had none.", "In 14 random cases with no spin in the narrower cells, VASP's r²SCAN+rVV10 gave the saddles' heights over their two ends within 0.008 eV of this program's on average (1.0% of their mean size), and 0.04 eV at worst."], "outcome": "On the lowest proposed path DFT found no saddle, and its start relaxed straight to the products. The top is no stationary point: DFT relaxed it with its reacting coordinates held where PET-MAD's path was highest, and with springs on any other bond within the adsorbate that was about to part. Its distances from the slab were held too, as a first relaxation slid away from that point or was otherwise unsound.", "entrance": "PET-MAD pressed the molecule through the layer onto the slab and lifted it off in several ways, and DFT relaxed only the highest point of the lowest one or two, with the height of its centre held and springs that keep its bonds from stretching far, which can raise it. A point whose layer then moved by over 0.8 Å is passed over, so the easiest way in may be lower. It lay 3.0 Å from the slab, and at -0.42 eV against the free molecule in rev-vdW-DF2. So no clear barrier over the gas was seen, but the potential may hide one further in. The layer moved by up to 0.3 Å in that relaxation, so a point further in may lie higher.", "in_rev-vdW-DF2": {"apart": {"Zn(C2H5)2*": "Zn to 4 Mo; C to 1 Mo; H to 1 Mo", "C2H5*": "C to 3 Mo"}, "along_the_path": {"top": {"eV_against_the_top_on_the_structures_mesh": 0.0, "parting_Zn1–C2_Å": 3.16, "bonded": "Zn to 3 Mo; C to 2 Mo"}, "after": {"eV_against_the_top_on_the_structures_mesh": -0.28, "parting_Zn1–C2_Å": 4.75, "bonded": "Zn to 4 Mo; C to 2 Mo"}}, "at_the_top": {"bonds_to_the_slab_Å": {"Zn1–Mo(s)": [2.63, 2.74, 3.17], "C2–Mo(s)": [2.33, 2.46]}, "own_bonds_Å": {"C2–C5": 1.54, "Zn1–C9": 1.94, "C9–C12": 1.53}, "bader_charge_e": -0.04, "bader_charges_e": {"Zn1": 0.48, "C2": -0.41, "C5": 0.01, "C9": -0.26, "C12": 0.03}, "work_function_eV": {"the_layer_alone": 5.94, "with_it": 5.34}, "wavenumbers_cm-1": "10 31 53 64 80 108 129 146 185 222 234 236 286 353 457 534 618 873 901 929 935 949 977 1126 1157 1199 1207 1350 1353 1362 1398 1426 1442 1446 1448 2815 2846 2922 2926 2947 2975 2987 2988 3006 3022", "to_the_nearest_spectators_Å": ["H4–O(l) 2.20", "H8–O(l) 2.38", "Zn1–O(l) 2.69"], "structure_Å": "Zn1 0.00 0.00 2.12; C2 -0.16 -3.15 1.94; H3 0.55 -2.41 2.36; H4 0.44 -4.07 2.11; C5 -1.40 -3.27 2.85; H6 -1.08 -3.42 3.90; H7 -2.03 -2.37 2.83; H8 -2.03 -4.13 2.59; C9 -0.27 0.55 3.96; H10 -0.96 -0.16 4.44; H11 0.70 0.47 4.47; C12 -0.81 1.98 4.00; H13 -0.13 2.69 3.52; H14 -0.94 2.32 5.05; H15 -1.79 2.07 3.51; Mo(s) -1.45 0.48 -0.15; Mo(s) -0.66 -2.15 -0.10; Mo(s) 1.18 0.58 -0.16; Mo(s) 0.19 -4.58 -0.03; O(l) 1.55 -5.66 1.06; O(l) -1.17 -5.72 1.03; O(l) 2.45 -0.39 1.08"}}, "notes": ["Where a top lies below the reactants or the products, the barrier is only the rise to the higher of those.", "In RPBE the reactant lies above the free molecule at this structure, so barriers and rates from that state mean little there."], "doubts": ["Some of these results are doubtful; see the notes after them."], "notes_on_the_results": {"doubts": ["In rev-vdW-DF2 2 of 6 starts of Zn(C2H5)2* didn't stay as they were. The lowest of those became Zn(C2H5)* + C2H5*, 0.39 eV below the given state, which may be short-lived.", "In rev-vdW-DF2 1 of 5 starts of Zn(C2H5)2* on the clean face didn't stay as they were. The lowest of those became Zn(C2H5)* + C2H5*, 0.85 eV below the given state, which may be short-lived.", "On PET-MAD 19 of 112 starts of Zn(C2H5)2* on the clean face broke up, so it may split as it lands. Its state is only the lowest that stayed whole."]}, "run_times": ["a search for a fragment's layers with the learned potential PET-MAD (89 atoms): 1,288 s on 16 vCPUs (AMD EPYC).", "anneals by molecular dynamics, and relaxations with a learned potential, and not DFT (76 atoms): 125 s on one shared H100.", "relaxations with a learned potential, and not DFT (76 atoms): 2 s on one shared H100.", "rev-vdW-DF2 relaxation of a slab in our DFT code, 5 runs (76 atoms): 40 to 287 s each on 16 vCPUs (AMD EPYC, Intel Xeon).", "rev-vdW-DF2 single point on a slab in our DFT code, with a search for lower electronic states, 4 runs (76 to 91 atoms): 20 to 655 s each on 16 vCPUs (AMD EPYC, Intel Xeon).", "a search for a fragment's poses with the learned potential PET-MAD (79 atoms): 769 s on 16 vCPUs (AMD EPYC).", "a search for a step's saddles with the learned potential PET-MAD, 2 runs (79 to 91 atoms): 1,329 to 1,506 s each on 16 vCPUs (AMD EPYC).", "a search for a fragment's poses among spectators with the learned potential PET-MAD (91 atoms): 928 s on 16 vCPUs (Intel Xeon).", "rev-vdW-DF2 search for a saddle and its ends in our DFT code, with the learned potential PET-MAD choosing the steps, 2 runs (91 atoms): 4,113 to 5,623 s each on 16 vCPUs (Intel Xeon).", "r²SCAN+rVV10 single point on a slab in our DFT code, with a search for lower electronic states, 2 runs (76 to 91 atoms): 150 to 213 s each on 16 vCPUs (AMD EPYC).", "optB88-vdW single point on a slab in our DFT code, with a search for lower electronic states, 2 runs (76 to 91 atoms): 68 to 95 s each on 16 vCPUs (AMD EPYC, Intel Xeon).", "RPBE single point on a slab in our DFT code, with a search for lower electronic states, 2 runs (76 to 91 atoms): 35 to 200 s each on 16 vCPUs (AMD EPYC, Intel Xeon).", "rev-vdW-DF2 relaxation of a held top in our DFT code, with the learned potential PET-MAD choosing the steps (91 atoms): 524 s on 16 vCPUs (Intel Xeon).", "rev-vdW-DF2 force constants of an adsorbate by finite differences in our DFT code, 3 runs (91 atoms): 773 to 1,861 s each on 16 vCPUs (Intel Xeon)."]}